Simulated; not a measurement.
{"title": "the first reaction of H₂O₂ near the Si–Si back bond of (*Si)(*SiH)₂Si(OH), on Si(110), with one H on each top Si atom", "sort": "an etchant's first reaction at a bond", "process": "chemical etching, by neutral molecules or atoms in a vacuum, with no ions, light or solvent", "equation": "the surface + H₂O₂(g) → H₂O (near the surface, with no covalent bond to it) + O (on the site's own Si49 and its neighbour Si56), with the surface's Si49–Si56 parted", "notation": "A star marks an atom that is bound to the rest of the solid, a dot a dangling bond, and (g) one molecule or atom in the gas.", "surface": "Si(110), with one H on each top Si atom. On the reacting Si atom, OH took the place of H.", "molecules": ["H₂O₂, hydrogen peroxide"], "method": {"slab": "The slab was cut from the bulk crystal, with 5 atomic layers and an H-capped back. The lowest layer and its H are held. For this record DFT relaxed all but the 24 held atoms of the slab's 85 (Si₆₀H₂₄O), in a periodic cell of 11.53 by 10.87 Å at 90° (1.25 nm²) that is 27.5 Å high. The cell's sides and the held atoms' places were set beforehand, with our DFT code, another plane-wave PAW code.", "dft": "Plane-wave PAW DFT in VASP 6.6.1, with a cutoff of 500 eV, a 2×2 mesh of k-points shifted from Γ by 0.5 and 0.5 of a step, Gaussian smearing of 0.01 eV and a dipole correction. Each gas is one molecule in a box, at the same cutoff. The PAW datasets are VASP's H_GW, O_GW_new and Si, whose projectors are applied in real space on slabs. Structures were converged on r²SCAN+rVV10's own forces, to 0.03 eV/Å unless a doubt says otherwise, by our optimiser, in which a learned potential only chooses the next point. Each energy is then a single point from a fresh start, with its total moment held at a whole number. Where a closed shell on a slab had orbitals that polarise easily, or a narrow gap, a start with opposed moments was tried too, and a triplet if that won, if the gap was narrow or, in r²SCAN+rVV10, if one atom had filled and empty levels close together. A molecule with a small gap was tried at other total moments. Other methods began from r²SCAN+rVV10's moments, and on a slab kept an open shell's total. The lowest state is given, and that search can miss a lower one. The values in HSE06-D3(BJ), rev-vdW-DF2 and RPBE are such single points on r²SCAN+rVV10's structures, and not those methods' own minima or saddles. RPBE has no dispersion term, so can put a state that dispersion binds, as it does a large adsorbed molecule, far too high. Short launches in RPBE start each run, seed its spins, and print the charges of r²SCAN+rVV10's orbitals, which they then hold still. Their energies and forces, of which VASP can warn, aren't used. HSE06's exact exchange is on VASP's coarser grid (PRECFOCK = Fast), which by an estimate puts about 1% of such cases off by 0.02 to 0.05 eV, or over 10% of a small value.", "search": "Paths were searched with the potential PET-MAD (PET-MAD-S 1.6, learned from r²SCAN without spin), with D3(BJ) added. From 3 choices of reacting atoms it relaxed 116 poses with the bonds half made, tried to climb from 14 of them to saddles, and drove the bonds from 10 other starts, and found 21 paths, repeats included. The choices were of these sorts: end on; side on. 6 of the lowest paths were then tried in DFT. The record gives one that runs downhill from the gas if there is one, and otherwise the lowest, preferring those without side reactions. Each saddle has a negative curvature in DFT, and was followed down on both sides. A lower path, or another reaction altogether, may exist. Any barrier between the gas and the path's start wasn't searched for in DFT. Beside those counts, a second search from 32 new starts, with another learned potential, offered DFT no further path. Paths that begin after some other reaction were refused.", "clusters": "A value “on a cluster” is the slab's in HSE06-D3(BJ), plus the named method's less HSE06-D3(BJ)'s on H16O3Si6, which is cut from each structure around the reacting atoms, with H on its 10 cut bonds. A gas is its own cluster. Those runs are PySCF's, all-electron and scalar-relativistic (X2C), with density fitting and no counterpoise correction. The functionals are in x2c-TZVPPall with added diffuse functions, and the VV10 and rVV10 terms are evaluated on densities that were converged without them. CCSD(T) is on restricted Hartree–Fock orbitals in x2c-TZVPPall, with a frozen core, and without the empty natural orbitals that MP2 and HSE06 hardly fill. MP2 adds those orbitals and the step to x2c-QZVPPall with diffuse functions, without extrapolating. Whatever the cluster leaves out, such as most of a molecule's binding by dispersion, stays the hybrid's. As a test of the cut, the change from r²SCAN+rVV10 to HSE06-D3(BJ) in the barrier differs by 0.01 eV between cluster and slab, or 2% of that value. In six steps of deposition, ωB97M-V's values on a cluster lay a mean 0.07 eV (6%) from its values on the whole slab in our DFT code, mostly binding more, and 0.19 eV (25%) for one adsorption.", "zero_point_terms": "They are harmonic, from the vibrations of 12 atoms at and around the reacting bonds, with all the others held. DFT's are from central differences of 0.03 Å, which soften the turning of an X–H, so that a free H₂'s or HF's reads up to about 200i cm⁻¹. "}, "known_errors": ["Where 17 saddles from the same search were set against experiments, mostly for small molecules on silicon and metals, r²SCAN+rVV10's energy from the gas was off by 0.38 eV on average (70% of their mean size), and too low in 16. Against seven measured activation energies of eliminations from silanes, halodisilanes and germanes in the gas, r²SCAN+rVV10 with zero-point terms was off by 0.18 eV on average (8%), and missed our mark on the changes between like reactions (0.28 eV off, or about 100% of their mean size). On those molecules ωB97M-V (7%) and CCSD(T) (5%) met our marks. The highest step of one atom's removal didn't predict the measured activation energies of eight whole etches of Si and SiO₂, and missed our mark. Three of those, all by halogens or their atoms, had a stage for which no path to a stable product was found, and the other five were off by 0.8 eV on average (about 80%). These checks, and any counts of repeated searches, are from calculations in our DFT code, another code. The quickest 26 of 28 steps that were searched afresh in both codes had the same sort of outcome, though in one a search found only a part of the path. Their r²SCAN+rVV10 barriers and other energies differed by a mean 0.018 eV (under 2%), and by at most 0.05 eV but for two reaction energies (0.13 and 0.28 eV), whose searches probably found different products. The other 2 weren't compared.", "In a random 44 steps with a whole barrier, a harder search from another seed moved that by a mean 0.04 eV (3%), and lowered no highest saddle by over 0.05 eV, but in two it found only a barrier 0.3 or 0.5 eV (5 or 48%) higher. Of eight with a partial or stray path, it lowered one by 1.05 eV (75% of those barriers' mean). Of 11 with no barrier, it gave a saddle in one. ", "Energies are electronic ones, extrapolated to no smearing, with no zero-point, thermal or entropy terms and no spin–orbit coupling. They hold for this slab and coverage, and the slab's size wasn't varied for this case.", "Only this bond was searched, so the etchant may react more easily at another. "], "doubts": ["Some of these results are doubtful; see the notes after them."], "reacting_bonds": {"mechanism_searched": "A search for the cleavage of just this bond found no path from the whole etchant and surface. So this one asked only for one O–O bond's parting beside it, and the equation tells what followed.", "how_the_search_began": "end on", "bonds_to_break": ["O86–O87"], "pairs_that_the_search_drew_together": ["Si49–O86"]}, "outcome": "One saddle was found on the path.", "values": [{"quantity": "barrier", "definition": "The energy of the saddle less that of the adsorbed complex. The path itself starts 0.07 eV above the latter, and no barrier between those two was calculated.", "eV": {"r²SCAN+rVV10": 0.71, "CCSD(T) on a cluster": 1.11, "HSE06-D3(BJ)": 1.12, "rev-vdW-DF2": 0.56, "RPBE": 0.76, "ωB97M-V on a cluster": 1.31}, "agreement": "The slab's 3 methods with dispersion span 0.56 eV, or 79% of r²SCAN+rVV10's value.", "zero_point_term_to_add_eV": {"r²SCAN+rVV10": -0.05}}, {"quantity": "saddle's energy from the gas", "definition": "The energy of the saddle less that of the reactants apart. It's negative where the saddle lies below the gas's level.", "eV": {"r²SCAN+rVV10": 0.29, "CCSD(T) on a cluster": 0.77, "HSE06-D3(BJ)": 0.77, "rev-vdW-DF2": 0.18, "RPBE": 0.73, "ωB97M-V on a cluster": 0.97}, "agreement": "The slab's 3 methods with dispersion agree on the sign, and span 0.59 eV, or 203% of r²SCAN+rVV10's value. RPBE, without dispersion, has the same sign as r²SCAN+rVV10.", "zero_point_term_to_add_eV": {"r²SCAN+rVV10": 0.02}}, {"quantity": "reverse barrier", "definition": "The energy of the saddle less that of the path's end.", "eV": {"r²SCAN+rVV10": 5.58, "CCSD(T) on a cluster": 6.19, "HSE06-D3(BJ)": 5.9, "rev-vdW-DF2": 5.11, "RPBE": 5.06, "ωB97M-V on a cluster": 6.39}, "agreement": "The slab's 3 methods with dispersion span 0.79 eV, or 14% of r²SCAN+rVV10's value.", "zero_point_term_to_add_eV": {"r²SCAN+rVV10": -0.07}}, {"quantity": "adsorption energy", "definition": "The energy of the adsorbed complex less that of the reactants apart. It's negative where the gas binds, before it reacts. Only places near the reacting sites were searched.", "eV": {"r²SCAN+rVV10": -0.42, "CCSD(T) on a cluster": -0.34, "HSE06-D3(BJ)": -0.36, "rev-vdW-DF2": -0.38, "RPBE": -0.03, "ωB97M-V on a cluster": -0.34}, "agreement": "The slab's 3 methods with dispersion agree on the sign, and span 0.06 eV, or 14% of r²SCAN+rVV10's value.", "zero_point_term_to_add_eV": {"r²SCAN+rVV10": 0.07}}, {"quantity": "reaction energy", "definition": "The energy of the path's end less that of the reactants apart. It's negative where the step releases energy. The product is the minimum in which this path ends, and may not be the lowest.", "eV": {"r²SCAN+rVV10": -5.3, "CCSD(T) on a cluster": -5.42, "HSE06-D3(BJ)": -5.14, "rev-vdW-DF2": -4.93, "RPBE": -4.34, "ωB97M-V on a cluster": -5.42}, "agreement": "The slab's 3 methods with dispersion agree on the sign, and span 0.37 eV, or 7% of r²SCAN+rVV10's value. RPBE, without dispersion, has the same sign as r²SCAN+rVV10.", "zero_point_term_to_add_eV": {"r²SCAN+rVV10": 0.08}}], "rate_constants": {"about": "log₁₀ of rates in s⁻¹ over one saddle at one site, by harmonic transition-state theory. Each takes its method's energies, and r²SCAN+rVV10's quantum vibrations of the atoms that the zero-point terms cover, with those under 50 cm⁻¹ raised to that. The spread is that of the methods with dispersion. It isn't the whole error, since tunnelling, other paths, anharmonic motion and the other atoms' entropy are left out. None is given where a barrier is too low for the theory, or from a molecule that the method binds by under 3kT. They haven't been checked against measurements, and aren't rates of growth or etching.", "tables": [{"of": "From the gas over the saddle. It's for a free site and an ideal gas at 1 Torr, and holds while adsorbed molecules mostly desorb again. None is given where they would mostly fill the site.", "rates": [{"celsius": 25, "log10_per_second": {"r²SCAN+rVV10": -3.5, "CCSD(T) on a cluster": -11.7, "HSE06-D3(BJ)": -11.6, "rev-vdW-DF2": -1.8, "RPBE": -11.0, "ωB97M-V on a cluster": -15.1}, "spread_in_decades": 13.3}, {"celsius": 250, "log10_per_second": {"r²SCAN+rVV10": -1.2, "CCSD(T) on a cluster": -5.9, "HSE06-D3(BJ)": -5.9, "rev-vdW-DF2": -0.2, "RPBE": -5.5, "ωB97M-V on a cluster": -7.8}, "spread_in_decades": 7.6}, {"celsius": 600, "log10_per_second": {"r²SCAN+rVV10": 0.2, "CCSD(T) on a cluster": -2.6, "HSE06-D3(BJ)": -2.6, "rev-vdW-DF2": 0.8, "RPBE": -2.4, "ωB97M-V on a cluster": -3.8}, "spread_in_decades": 4.6}]}, {"of": "From the adsorbed complex over the saddle. The molecule can desorb instead, so this doesn't rank gases by how readily they react.", "rates": [{"celsius": 25, "log10_per_second": {"r²SCAN+rVV10": 0.9, "CCSD(T) on a cluster": -5.8, "HSE06-D3(BJ)": -6.1, "rev-vdW-DF2": 3.3, "RPBE": null, "ωB97M-V on a cluster": -9.3}, "spread_in_decades": 12.6}, {"celsius": 250, "log10_per_second": {"r²SCAN+rVV10": 5.7, "CCSD(T) on a cluster": 1.9, "HSE06-D3(BJ)": 1.8, "rev-vdW-DF2": 7.1, "RPBE": null, "ωB97M-V on a cluster": -0.1}, "spread_in_decades": 7.2}, {"celsius": 600, "log10_per_second": {"r²SCAN+rVV10": 8.4, "CCSD(T) on a cluster": 6.1, "HSE06-D3(BJ)": 6.0, "rev-vdW-DF2": 9.2, "RPBE": null, "ωB97M-V on a cluster": 4.9}, "spread_in_decades": 4.3}]}, {"of": "Backwards from the path's end over the saddle.", "rates": [{"celsius": 25, "log10_per_second": {"r²SCAN+rVV10": -80.8, "CCSD(T) on a cluster": -91.0, "HSE06-D3(BJ)": -86.2, "rev-vdW-DF2": -72.8, "RPBE": -72.0, "ωB97M-V on a cluster": -94.4}, "spread_in_decades": 21.6}, {"celsius": 250, "log10_per_second": {"r²SCAN+rVV10": -40.6, "CCSD(T) on a cluster": -46.4, "HSE06-D3(BJ)": -43.6, "rev-vdW-DF2": -36.0, "RPBE": -35.6, "ωB97M-V on a cluster": -48.3}, "spread_in_decades": 12.3}, {"celsius": 600, "log10_per_second": {"r²SCAN+rVV10": -19.2, "CCSD(T) on a cluster": -22.7, "HSE06-D3(BJ)": -21.0, "rev-vdW-DF2": -16.5, "RPBE": -16.2, "ωB97M-V on a cluster": -23.8}, "spread_in_decades": 7.3}]}]}, "states": {"about": "All of these are r²SCAN+rVV10's, unless a key names another method. An atom's number is its place in the cell, and a bonded neighbour is any atom within about 1.3 times the sum of the covalent radii, which at a saddle can be a mere contact. Energies count from the surface before the step, with any arriving gas far away. An imaginary wavenumber is from DFT's curvature along a direction that the optimiser's model gave, so its size is roughly a lower limit. Stiff vibrations are the harmonic ones above 1300 cm⁻¹, of the atoms around the reacting bonds alone. A slab's gap and edges are those of the whole thin slab at its k-points, surface states and underside included, so they aren't the material's own. Those points omit Γ, so they can overstate even the slab's gap, and serve only to compare states. Where a molecule has no bound empty level, its LUMO is a state of its box. The dipole is the whole cell's, and is positive where its positive end is on top. Bader's charges are left out where their basins were doubtful, and on a slab with covalent bonds between like atoms, where their signs can mislead. Hirshfeld's are on another scale, and are usually several times smaller. ", "in_order": [{"state": "the surface before the step", "is": "a minimum", "stiff_vibrations_per_cm": [2144, 2148, 3749], "bonded_neighbours_Å": {"Si49": "O84 1.66, Si58 2.35, Si56 2.35, Si46 2.35"}, "hirshfeld_charges_e": {"Si49": 0.16}, "gap_eV": {"r²SCAN+rVV10": 2.07, "HSE06-D3(BJ)": 2.51}, "band_edges_from_the_vacuum_eV": {"r²SCAN+rVV10": {"highest_filled": -5.38, "lowest_empty": -3.31}, "HSE06-D3(BJ)": {"highest_filled": -5.63, "lowest_empty": -3.12}}, "dipole_e_Å": -0.05}, {"state": "the arriving gas", "is": "a molecule of H₂O₂", "lengths_Å": {"O86–O87": 1.45}, "stiff_vibrations_per_cm": [1326, 1430, 3721, 3733], "bonded_neighbours_Å": {"O86": "H88 0.97, O87 1.45", "O87": "H89 0.97, O86 1.45"}, "hirshfeld_charges_e": {"O86": -0.16, "O87": -0.16}, "homo_lumo_gap_eV": {"r²SCAN+rVV10": 5.91, "HSE06-D3(BJ)": 7.35}}, {"state": "the adsorbed complex", "is": "a minimum off the path, the lowest that was found with the gas whole, which may lie at another site", "energy_eV": -0.42, "lengths_Å": {"O86–O87": 1.46, "O87–H85": 1.87, "H88–O84": 2.1}, "stiff_vibrations_per_cm": [1340, 1488, 2144, 2148, 3490, 3591, 3609], "bonded_neighbours_Å": {"O84": "H85 0.98, Si49 1.66", "H85": "O84 0.98", "O86": "H88 0.98, O87 1.46", "O87": "H89 0.97, O86 1.46", "H88": "O86 0.98"}, "hirshfeld_charges_e": {"O84": -0.28, "H85": 0.12, "O86": -0.14, "O87": -0.11, "H88": 0.13}, "gap_eV": {"r²SCAN+rVV10": 2.07, "HSE06-D3(BJ)": 2.51}, "dipole_e_Å": -0.29}, {"state": "the path's start", "is": "a minimum", "energy_eV": -0.35, "lengths_Å": {"O86–O87": 1.45, "Si49–O86": 3.27}}, {"state": "the saddle", "is": "a saddle", "energy_eV": 0.29, "lengths_Å": {"O86–O87": 1.7, "Si49–O86": 1.98}, "imaginary_wavenumber_per_cm": 343, "stiff_vibrations_per_cm": [2081, 2113, 3673, 3675, 3684], "bonded_neighbours_Å": {"Si49": "O84 1.66, O86 1.98, Si58 2.36, Si46 2.44, Si56 2.46", "O86": "H88 0.97, Si49 1.98", "O87": "H89 0.97"}, "hirshfeld_charges_e": {"Si49": 0.18, "O86": -0.09, "O87": -0.2}, "gap_eV": {"r²SCAN+rVV10": 1.04, "HSE06-D3(BJ)": 1.6}, "dipole_e_Å": -0.05}, {"state": "the path's end", "is": "a minimum", "energy_eV": -5.3, "lengths_Å": {"O86–O87": 2.87, "Si49–O86": 1.65}, "stiff_vibrations_per_cm": [1621, 2130, 2178, 3517, 3665, 3832], "bonded_neighbours_Å": {"Si49": "O84 1.64, O86 1.65, Si58 2.32, Si46 2.37", "O86": "Si56 1.65, Si49 1.65", "O87": "H89 0.96, H88 0.97"}, "hirshfeld_charges_e": {"Si49": 0.29, "O86": -0.29, "O87": -0.26}, "gap_eV": {"r²SCAN+rVV10": 2.05, "HSE06-D3(BJ)": 2.48}, "dipole_e_Å": 0.07, "other_bonds_since_the_reactants": "Si56–O86 and O87–H88 formed, and Si49–Si56 and O86–H88 parted"}]}, "structures": {"about": "Positions in Å of the reacting groups and the atoms that hold them, with the vacuum along +z. The minima and saddles are r²SCAN+rVV10's. The slab is periodic in its plane, so two bonded atoms may be printed a cell apart.", "the path's start": "Si46 5.77 2.72 12.96; Si49 5.76 4.07 14.89; Si56 3.84 5.43 14.85; Si58 7.69 5.42 14.84; O84 5.77 3.02 16.17; O86 5.70 5.30 17.92; O87 6.85 5.88 18.58; H88 5.14 6.07 17.78; H89 7.44 6.03 17.82", "the saddle": "Si46 5.73 2.80 13.02; Si49 5.80 4.10 15.08; Si56 3.77 5.46 14.85; Si58 7.73 5.44 14.85; O84 5.91 2.69 15.95; O86 5.37 4.93 16.82; O87 6.28 4.56 18.22; H88 5.41 5.90 16.88; H89 7.15 4.84 17.87", "the path's end": "Si46 5.75 2.73 12.99; Si49 6.05 3.93 15.01; Si56 3.53 5.64 14.98; Si58 7.79 5.45 14.84; O84 6.31 2.75 16.11; O86 4.84 4.88 15.62; O87 5.80 4.39 18.28; H88 5.30 4.87 17.60; H89 6.38 5.04 18.69"}, "notes_on_the_results": {"doubts": ["By the path's end, Si49–Si56 and O86–H88 parted too. The search didn't ask for that, and the energies include it."]}, "run_times": ["relaxations with the learned potential PET-MAD and D3(BJ) (85 atoms): 46 s on 8 vCPUs (AMD EPYC).", "search for the step's paths with the learned potential PET-MAD and D3(BJ), 2 runs (89 atoms): 1,681 to 5,182 s each on 16 vCPUs (AMD EPYC).", "starts for a second search with the learned potential PET-MAD and D3(BJ), 2 runs (89 atoms): 268 to 352 s each on 8 vCPUs (AMD EPYC).", "searches for saddles and their ends with a learned potential, and not DFT, 2 runs (89 atoms): 56 to 143 s each on one shared H100.", "search for the lowest product with the learned potential PET-MAD and D3(BJ) (89 atoms): 827 s on 16 vCPUs (AMD EPYC).", "single points of a molecule or a capped cluster in HSE06-D3(BJ), ωB97M-V, r²SCAN+rVV10, in a triple-zeta basis, in PySCF, 5 runs (4 to 25 atoms): 19 to 503 s each on 8 vCPUs (AMD EPYC, Intel Xeon).", "CCSD(T) of a molecule or a capped cluster in a triple-zeta basis, with MP2 in a quadruple-zeta one, in PySCF, 4 runs (21 to 25 atoms): 346 to 1,606 s each on 16 vCPUs (AMD EPYC, Intel Xeon).", "CCSD(T) of a molecule or a capped cluster in a triple-zeta basis, with MP2 in a quadruple-zeta one, in PySCF (4 atoms): 10 s on 8 vCPUs (AMD EPYC).", "search for open lines to the bond with the learned potential PET-MAD and D3(BJ) (89 atoms): 579 s on 16 vCPUs (AMD EPYC).", "search for an intact product with the learned potential PET-MAD and D3(BJ) (89 atoms): 481 s on 16 vCPUs (AMD EPYC)."]}